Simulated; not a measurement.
{"formula": "Ba8RhPtAu2", "space_group": "P2/m", "property": "surface energy and work function", "of": {"face": "(0 0 1)", "terminations": ["half a plane of Ba, with 2 Ba at 0.92 Å and RhPt at 2.30 Å beneath it as cut", "half a plane of Ba, with 2 Au at 1.53 Å beneath it as cut"]}, "method": {"name": "r²SCAN on a slab", "program": "dft", "known_error": "In our r²SCAN tests, work functions were 0.2 eV too low on average and up to 0.7 (37 faces of 16 crystals), and five elements' mean surface energies within 21% of measurement; compounds' are untested."}, "notes": ["The surface stress is rough: in our test on one face of a metal, it went from 0.8 to 1.9 N/m with the mesh and the thickness.", "The cut leaves half of one plane on each side, and a face that ends in a whole plane can have very different values.", "The cut breaks 5.6 Ba–Au (3.26 to 3.34 Å), 0.7 Ba–Pt (3.13 Å) and 0.7 Ba–Rh (3.05 Å) bonds per nm², for the two new faces together.", "The slab's two sides differ, so its energy and stress are their means, and any pair of numbers is in the order of the terminations.", "The slab is bare and stoichiometric. A learned potential (PET-OMat) chose its cut and starting positions, from which r²SCAN relaxed it, with its middle held. A reconstruction may have been missed, and no other thickness was tried.", "The values leave out spin–orbit coupling."], "values": {"mean_surface_energy_J_per_m2": 0.49, "work_function_eV": [2.22, 2.47], "mean_tensile_surface_stress_averaged_over_directions_N_per_m": 0.2, "outer_atoms_move_out_from_slab_middle_A": [{"Ba": -0.12}, {"Ba": -0.35}]}, "structure": {"cell": {"a": 7.583, "b": 9.415, "c": 7.659, "beta": 90.56}, "sites": [["Ba", "2m", 0.2714, 0, 0.2973], ["Ba", "2n", 0.2789, 0.5, 0.3038], ["Ba", "4o", 0.2031, 0.2449, 0.8201], ["Rh", "1a", 0, 0, 0], ["Pt", "1b", 0, 0.5, 0], ["Au", "2l", 0.5, 0.2479, 0.5]], "relaxed_in": "r²SCAN", "starting_structure": "a calculated one from the Alexandria database", "slab": {"atoms": 48, "thickness_A": 15.3, "surface_cell": {"a": 9.42, "b": 15.17, "gamma": 90.0}}}, "ground_state": {"method": "r²SCAN", "program": "dft", "energy_above_hull_meV_per_atom": 0, "magnetic_order": "none"}, "notes_on_the_results": {"notes": ["Another cut of this face gives 0.49 J/m², as the mean of its two sides.", "Another cut of this face gives 0.47 J/m²."]}, "run_times": {"this_property": ["The learned potential PET-OMat, first guess at the structure, which DFT may not use (12 atoms): 9 s on 4 vCPUs (AMD EPYC).", "The learned potential PET-OMat, screening and relaxations of candidate slabs, 3 runs (at most 112 atoms): from 53 s (1 face) to 3.5 min (13 faces) on 16 vCPUs (AMD EPYC), summing to 5.3 min.", "r²SCAN relaxation in a fixed cell, 6 runs (cell with vacuum): from 85 s (24 atoms, 20 k-points, 6 steps) to 3.5 min (48 atoms, 12 k-points, 7 steps) on 16 vCPUs (Intel Xeon), summing to 13 min.", "r²SCAN single point, 11 runs: from 45 s (12 atoms, 432 k-points) to 3.1 min (48 atoms, 24 k-points, cell with vacuum) on 16 vCPUs (Intel Xeon), summing to 19 min.", "Together these used 9.9 vCPU-hours.", "These runs were for 6 cuts of its faces together."]}}